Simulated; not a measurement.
{"formula": "BiSbTe3", "space_group": "P2/m", "property": "point defect", "of": {"defect": "Sn on Bi's site"}, "method": {"name": "DD-RSH-CAM supercell at one k-point, with the atoms relaxed from where r²SCAN+rVV10 left them after a search in PBEsol, and corrected for its size, with r²SCAN+rVV10's changes of energy in a larger supercell of 100 atoms", "program": "VASP 6.6.1, with our DFT code for the band gap and the permittivities, and pydefect 0.10.1 for the correction", "known_error": "Seventeen donors' levels were 0.19 eV from measured ones on average, but the six deeper than 0.1 eV were 0.4 off and the worst 1.7; those tests had no larger supercell and no relaxation in the hybrid."}, "notes": ["Those differ slightly, which adds to the error of any difference between the runs, and can by itself fail a check.", "Only the nearest neighbours are listed, so longer bonds may be left out.", "The remaining notes are on the crystal's structure and ground state.", "The ground state's two gaps alone don't show whether spin–orbit coupling has inverted the bands.", "Without spin–orbit coupling, the gap in r²SCAN+rVV10 of a compound of Pb, Bi or Po can be far wider than the real one, as it is in PbTe and Bi₂Te₃.", "With spin–orbit coupling a gap in r²SCAN+rVV10 is usually too narrow, unless the bands are inverted, so it needn't be nearer the real one than the gap without."], "caution": "Some of these results are doubtful; see the notes after them.", "structure": {"cell": {"a": 7.521, "b": 4.338, "c": 10.715, "beta": 103.49}, "sites": [["Bi", "2m", 0.3964, 0, 0.1946], ["Sb", "2n", 0.1015, 0.5, 0.8087], ["Te", "1a", 0, 0, 0], ["Te", "1e", 0.5, 0.5, 0], ["Te", "2m", 0.207, 0, 0.6467], ["Te", "2n", 0.2762, 0.5, 0.3593]], "relaxed_in": "r²SCAN+rVV10", "starting_structure": "an ordered model of a disordered alloy, made by putting other elements into a structure from the Materials Project or the Crystallography Open Database and relaxing it with the learned potential PET-OMat"}, "values": {"host_band_gap_eV": 0.49, "stable_charges": [0, -1], "transition_levels": [{"charges": "0/-1", "above_valence_band_eV": null, "below_conduction_band_eV": null}]}, "ground_state": {"method": "r²SCAN+rVV10", "program": "our DFT code", "energy_above_hull_meV_per_atom": 0, "magnetic_order": "none"}, "notes_on_the_results": {"notes": ["Charges from +1 to −1 were calculated, in a supercell of 50 atoms whose images lie 11.5 Å apart. There, at one mean-value k-point, away from Γ, VASP relaxed 17 defect structures with PBEsol, and then, with r²SCAN+rVV10, the best at each charge that the defect held. A relaxation stops, often at its first step in the second functional, once it is predicted to gain under 4 meV more in the first or 8 meV in the second, and that gain is counted. One that runs out of steps may have up to 50 meV left. The size correction (after Kumagai and Oba) uses a static permittivity of 23 to 154 by axis, from our DFT code's perturbation theory with r²SCAN. That functional gives this crystal a direct gap of only 0.49 eV, so the permittivity is a rough one, from a coarse k-mesh that avoids the points of high symmetry.", "VASP then relaxed the perfect cell and three of the defect's structures in DD-RSH-CAM, on the same lattice but without dispersion forces. The perfect cell's atoms moved by up to 0.06 Å, which gained 0.08 eV, and the defect's structures were given the same moves beforehand. The valence-band top is the perfect cell's highest level, moved by r²SCAN's step from its k-point to the true top. The gap of 0.49 eV is DD-RSH-CAM's by our DFT code on r²SCAN's structure, plus the 0.01 eV by which relaxing widened it at the cell's k-point. These values leave out spin–orbit coupling, which narrows the ground state's gap by 0.37 eV. DD-RSH-CAM's share of exact exchange falls from 100% at short range to 3% at long range, which is the inverse of the crystal's electronic permittivity, and is half way between at 0.4 Å.", "A carrier is widely spread in the hybrid. In so small a cell its exchange with itself and the size correction then make its level too deep, so that isn't settled. In our tests such acceptors came out 0.15 to 0.35 eV deeper than measured.", "With r²SCAN+rVV10, VASP also relaxed the states that are stable or nearly so in a larger supercell, of 100 atoms whose images lie 15.1 Å apart, and corrected them likewise. That changed their energies by +0.17 eV at +1 and +0.02 eV at −1. DD-RSH-CAM wasn't run in that cell, and its energies at those charges are given the same changes.", "As the Fermi level rises through the gap, the defect's charge goes from 0 to −1. (0/−1) isn't settled, and came out 0.01 eV above the valence-band top and 0.49 eV below the conduction-band bottom. No positive state was found to be stable in the gap (though the crossing (+1/0) lies only 0.17 eV inside the valence band).", "Counting from the valence-band top, the study from r²SCAN+rVV10's energies, in HSE06's gap of 0.6 eV, has (0/−1) shallow, under 0.01 eV from the valence-band top by a hydrogen-like model.", "At a charge of −1, it has 6 Te at 3.07 to 3.28 Å, where Bi had 6 Te at 3.06 to 3.22 Å. At a charge of 0, with one unpaired electron and 40% of the atoms' spin on one Sn and four Te, it has 6 Te at 3.01 to 3.26 Å, where Bi had 6 Te at 3.06 to 3.22 Å.", "The defect's own relaxation in DD-RSH-CAM gained 0.01 eV at +1, 0.00 eV at 0 and 0.01 eV at −1. At a charge of 0 a carrier has a wide orbital, which in so small a cell gains up to 0.06 eV too much by exchange with itself, so it may be bound that much less."]}, "run_times": {"this_property": ["Our DFT code, r²SCAN DFPT permittivity and Born charges with their ground state (10 atoms, 120 k-points, further k-points of its own for the field's response): 3.1 min on 16 vCPUs (AMD EPYC).", "Our DFT code, RPA@r²SCAN dielectric matrix at one q-point with its ground state (10 atoms, 2 k-points, 1,418 empty bands, 150 eV screening cutoff): 35 s on 16 vCPUs (AMD EPYC).", "Our DFT code, DD-RSH-CAM single point (10 atoms, 50 k-points): 3.5 min on 16 vCPUs (AMD EPYC).", "Our DFT code, DD-RSH-CAM's screened stand-in single point with band energies (10 atoms, 50 k-points, bands at 8 k-points): 4.7 min on 16 vCPUs (AMD EPYC).", "Our DFT code, r²SCAN single point, 2 runs (10 atoms): 9 s (30 k-points) and 19 s (120 k-points) on 4 vCPUs (AMD EPYC).", "Our DFT code, r²SCAN single point with band energies (10 atoms, 72 k-points, bands at 124 k-points): 15 s on 16 vCPUs (AMD EPYC).", "Our DFT code, r²SCAN single point with band energies, 3 runs (10 atoms): from 14 s (70 k-points, bands at 4 k-points) to 20 s (72 k-points, bands at 33 k-points) on 4 vCPUs (AMD EPYC), summing to 49 s.", "Our DFT code, HSE06 single point with band energies (10 atoms, 50 k-points, bands at 7 k-points): 4.8 min on 16 vCPUs (AMD EPYC).", "Our DFT code, r²SCAN DFPT permittivity and Born charges with their ground state (10 atoms, 30 k-points): 2.0 min on 16 vCPUs (AMD EPYC).", "Our DFT code, r²SCAN DFPT Γ-point phonons with their ground state (10 atoms, 30 k-points): 6.3 min on 16 vCPUs (AMD EPYC).", "pydefect, finite-size charge corrections, 21 runs: 2 to 4 s each on 4 vCPUs, summing to 67 s.", "Its runs, timed or not, include those on the perfect crystal, and the semilocal search for the defect's structures."]}}